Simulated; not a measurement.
{"material": "amorphous Si₆₃Ca₃₇ oxynitride with 36% N", "family": "silicate glasses and oxynitrides", "design": {"base": "Si", "second": "Ca", "second_percent": 37, "third": null, "third_percent": 0, "fourth": null, "fourth_percent": 0, "nitrogen": 36}, "nominal_atomic_percent": {"Ca": 15.54, "N": 20.88, "O": 37.12, "Si": 26.46}, "method": "One cell of this glass, which learned potentials quenched from the melt and DFT then relaxed. One cell's values scatter about the glass's. Springs kept the hot anions from pairing. So fast a quench leaves more disorder than a real glass has, and the composition may really crystallise or unmix. VASP then calculated the cells in r²SCAN+rVV10 at one k-point, without spin. A cell counts as relaxed if no force is over 0.15 eV/Å. A learned potential proposes how the ions follow a strain or a field, and directions in which it slides are pinned. That can leave one cell's modulus a fifth too high. The moduli are Voigt's averages, an upper bound. Neighbours are counted within 1.32 times the cation's usual distance to its three nearest anions, and their means are over the cations. The mean bond length averages each kind of bond's median. The formation energy is from the elements' crystals and molecules, whose runs had their own cutoff and k-meshes, with no correction. The electrons' responses are plain r²SCAN's. The spectrum is of independent electrons on a finer mesh, with the empty bands raised by HSE06's shift. Tauc's line is fitted where α is 30,000 to 200,000 per cm, and no gap is given where it ends well below the cells' lowest transitions. The index is at 633 nm, from ε∞ in a finite field, with that spectrum's dispersion.", "check_against_measurements": {"summary": "Against measurements on dense films and bulk glasses of oxides and oxynitrides, this method's mean error, and its root-mean-square error in a change, were: density 1% low and 5% (45 cases); Young's modulus 18% low and 21% (29 cases); index 1% high and 3% (34 cases); dielectric constant κ 3% low and 37% (76 cases); Tauc gap 13% low and 23% (31 cases, and 1 with no value). Over amorphous materials of all sorts, they were 1% high and 2% for 50 bond lengths, and 1% high and 13% for 53 coordination numbers. No formation energy or thermal conductivity was compared.", "properties": {"density": {"bar": "met", "least_change_taken_as_resolved": "12%"}, "Young's modulus": {"bar": "missed, with an error in a change of 21% (23% among films), against a bar of 11% and 64% for predicting no change", "least_change_taken_as_resolved": "26%"}, "refractive index": {"bar": "missed, with an error in a change of 4.1% among films, against a bar of 3.5% and 19% for predicting no change", "least_change_taken_as_resolved": "7%"}, "dielectric constant κ": {"bar": "missed, with an error in a change of 37% (45% among films), against a bar of 15% and 90% for predicting no change", "least_change_taken_as_resolved": "57%"}, "Tauc gap": {"bar": "missed, with an error in a change of 23%, against a bar of 9% and 39% for predicting no change", "least_change_taken_as_resolved": "26%"}, "mean bond length": {"bar": "missed, with an error in a change of 2.7% among films, against a bar of 2% and 22% for predicting no change", "least_change_taken_as_resolved": "4%"}, "mean coordination number": {"bar": "missed, with an error in a change of 13% (15% among films), against a bar of 10% and 69% for predicting no change", "least_change_taken_as_resolved": "17%"}}}, "atoms_in_the_cell": {"Ca": 15, "N": 20, "O": 37, "Si": 26}, "density_g_per_cm3": 2.905, "youngs_modulus_gpa": 119.599, "mean_coordination": 4.756, "mean_bond_length_angstrom": 2.011, "formation_energy_ev_per_atom": -2.459, "bulk_modulus_gpa": 89.81, "shear_modulus_gpa": 46.789, "failures": [], "structure_from_the_learned_potential": {"cubic_cell_side_angstrom": 10.809, "positions_angstrom": {"Ca": [[8.196, 0.619, 10.64], [3.457, 6.703, 2.41], [3.865, 0.121, 8.617], [9.406, 8.846, 7.976], [8.597, 2.011, 5.091], [6.413, 5.595, 3.766], [7.633, 5.799, 7.419], [1.106, 1.521, 5.526], [2.021, 8.111, 10.234], [4.166, 7.356, 5.894], [1.984, 1.597, 0.871], [0.869, 6.055, 6.939], [5.971, 7.802, 9.641], [10.585, 10.15, 2.03], [6.03, 10.793, 2.878]], "N": [[3.791, 5.034, 8.853], [2.539, 3.006, 4.38], [10.605, 3.771, 8.64], [5.188, 9.933, 6.693], [4.6, 1.13, 4.6], [5.984, 9.152, 0.982], [5.471, 3.386, 8.195], [8.063, 2.061, 8.82], [3.991, 9.247, 4.225], [2.326, 0.49, 3.07], [10.059, 5.824, 2.804], [1.202, 6.063, 9.232], [1.48, 9.722, 8.462], [6.606, 1.843, 1.453], [7.891, 6.993, 1.075], [4.314, 0.597, 0.23], [6.486, 3.21, 3.966], [6.352, 5.509, 10.006], [9.539, 6.515, 8.265], [7.627, 4.609, 1.701]], "O": [[0.377, 9.629, 5.921], [8.191, 3.663, 6.993], [4.069, 9.013, 9.904], [2.88, 6.133, 0.424], [9.904, 5.347, 0.11], [10.494, 1.204, 3.819], [10.65, 7.131, 5.131], [8.552, 9.675, 1.39], [2.816, 4.998, 6.369], [6.531, 1.842, 6.354], [4.804, 3.347, 10.807], [1.15, 10.151, 0.217], [7.84, 8.912, 5.98], [1.929, 5.413, 3.704], [1.968, 3.668, 10.284], [5.428, 6.134, 1.811], [3.284, 9.076, 1.633], [1.349, 8.779, 3.469], [1.165, 1.412, 9.437], [4.56, 3.564, 5.899], [7.184, 8.495, 3.339], [6.017, 7.414, 7.173], [2.529, 2.843, 7.795], [10.554, 4.585, 4.861], [2.189, 7.948, 6.522], [7.701, 0.092, 4.284], [8.186, 6.043, 5.068], [4.266, 5.649, 4.345], [2.73, 10.674, 6.275], [10.31, 1.386, 1.146], [3.97, 2.392, 2.158], [8.798, 2.752, 2.907], [10.127, 1.848, 6.83], [9.852, 10.479, 9.414], [9.628, 9.111, 3.957], [0.516, 3.387, 2.421], [7.222, 9.303, 8.475]], "Si": [[0.204, 8.633, 4.635], [3.812, 3.954, 7.438], [2.793, 9.7, 3.127], [3.118, 4.54, 4.764], [7.427, 8.55, 1.62], [6.517, 8.989, 7.056], [5.575, 2.464, 5.15], [7.251, 3.065, 2.434], [0.609, 10.642, 9.569], [1.294, 2.968, 8.953], [4.482, 9.725, 0.518], [10.389, 5.538, 9.326], [6.629, 5.743, 0.837], [10.239, 2.141, 2.542], [1.748, 9.439, 6.879], [2.472, 5.259, 9.958], [9.015, 5.69, 1.422], [6.943, 2.674, 7.735], [0.515, 4.704, 3.352], [4.227, 10.426, 5.428], [3.314, 1.786, 3.547], [5.02, 2.012, 0.898], [9.364, 2.764, 7.931], [9.635, 5.951, 4.491], [5.216, 4.356, 9.591], [8.065, 9.371, 4.421]]}}, "structure_relaxed_by_dft": {"cubic_cell_side_angstrom": 10.8, "positions_angstrom": {"Ca": [[8.194, 0.621, 10.648], [3.472, 6.716, 2.421], [3.839, 0.104, 8.599], [9.398, 8.838, 7.991], [8.591, 1.999, 5.091], [6.415, 5.595, 3.763], [7.611, 5.784, 7.4], [1.107, 1.523, 5.538], [2.007, 8.106, 10.248], [4.16, 7.336, 5.915], [1.979, 1.607, 0.866], [0.867, 6.053, 6.932], [5.968, 7.803, 9.628], [10.586, 10.143, 2.028], [5.992, 10.759, 2.878]], "N": [[3.778, 5.033, 8.86], [2.514, 3.014, 4.355], [10.59, 3.756, 8.646], [5.178, 9.93, 6.702], [4.592, 1.126, 4.59], [5.979, 9.14, 0.966], [5.485, 3.441, 8.159], [8.042, 2.057, 8.818], [3.987, 9.231, 4.222], [2.327, 0.49, 3.047], [10.06, 5.816, 2.806], [1.186, 6.051, 9.233], [1.469, 9.698, 8.46], [6.603, 1.825, 1.465], [7.893, 6.985, 1.076], [4.311, 0.597, 0.224], [6.483, 3.214, 3.968], [6.354, 5.518, 9.995], [9.528, 6.499, 8.254], [7.621, 4.595, 1.699]], "O": [[0.369, 9.637, 5.909], [8.199, 3.65, 6.98], [4.056, 9.004, 9.882], [2.861, 6.131, 0.444], [9.887, 5.311, 0.113], [10.495, 1.212, 3.828], [10.639, 7.132, 5.134], [8.559, 9.664, 1.382], [2.827, 5.012, 6.369], [6.517, 1.841, 6.349], [4.827, 3.333, 10.78], [1.158, 10.157, 0.22], [7.835, 8.921, 5.968], [1.942, 5.424, 3.712], [1.967, 3.657, 10.28], [5.425, 6.12, 1.811], [3.282, 9.07, 1.621], [1.344, 8.774, 3.457], [1.182, 1.403, 9.421], [4.536, 3.545, 5.881], [7.173, 8.496, 3.326], [6.021, 7.416, 7.171], [2.529, 2.842, 7.782], [10.558, 4.58, 4.868], [2.174, 7.942, 6.508], [7.68, 0.105, 4.26], [8.18, 6.037, 5.066], [4.283, 5.643, 4.352], [2.727, 10.664, 6.278], [10.295, 1.384, 1.144], [3.97, 2.399, 2.149], [8.793, 2.752, 2.918], [10.119, 1.827, 6.839], [9.838, 10.481, 9.412], [9.617, 9.106, 3.944], [0.516, 3.392, 2.401], [7.225, 9.303, 8.473]], "Si": [[0.202, 8.631, 4.63], [3.817, 3.962, 7.436], [2.795, 9.693, 3.12], [3.132, 4.529, 4.766], [7.424, 8.546, 1.604], [6.517, 8.997, 7.05], [5.567, 2.454, 5.138], [7.247, 3.055, 2.437], [0.609, 10.636, 9.561], [1.295, 2.964, 8.941], [4.475, 9.715, 0.509], [10.368, 5.517, 9.324], [6.629, 5.734, 0.835], [10.232, 2.144, 2.544], [1.734, 9.432, 6.873], [2.461, 5.256, 9.962], [9.01, 5.675, 1.426], [6.938, 2.678, 7.723], [0.536, 4.696, 3.354], [4.223, 10.413, 5.427], [3.305, 1.789, 3.538], [5.023, 2.006, 0.895], [9.356, 2.747, 7.94], [9.633, 5.946, 4.489], [5.215, 4.37, 9.58], [8.058, 9.374, 4.406]]}}, "run_times": ["melt and quench on the learned potential PET-MAD-S 1.6 (with VASP's single points, to correct its pressure), 6 runs (95 to 102 atoms): 3,081 to 8,652 s each on 4 vCPUs (AMD EPYC, Intel Xeon).", "r²SCAN+rVV10 relaxation in VASP, 6 runs (95 to 102 atoms): 320 to 421 s each on 16 vCPUs (AMD EPYC, Intel Xeon).", "r²SCAN response to a field in VASP, 4 runs (95 to 102 atoms): 1,137 to 1,888 s each on 16 vCPUs (AMD EPYC, Intel Xeon).", "r²SCAN response to a field in VASP (again, by damped steps, as the Born charges had missed their sum rule) (98 atoms): 3,198 s on 16 vCPUs (AMD EPYC).", "r²SCAN+rVV10 force constants in VASP, 4 runs (95 to 102 atoms): 438 to 799 s each on 16 vCPUs (AMD EPYC, Intel Xeon).", "r²SCAN+rVV10 elastic constants in VASP, 5 runs (95 to 102 atoms): 666 to 1,444 s each on 16 vCPUs (AMD EPYC, Intel Xeon).", "HSE06 levels in VASP, 4 runs (95 to 102 atoms): 167 to 215 s each on 16 vCPUs (AMD EPYC).", "r²SCAN optical spectrum in VASP, 4 runs (95 to 102 atoms): 644 to 986 s each on 16 vCPUs (AMD EPYC).", "r²SCAN+rVV10 elastic constants in VASP, with no result: 803 s on 16 vCPUs (AMD EPYC)."]}